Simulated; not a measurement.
{"material": "amorphous Dy₀.₈Zr₀.₂O₁.₆ on GaN", "family": "amorphous insulators on GaN and silicon carbide", "design": {"channel": "GaN", "host": "Dy", "guest": "Zr", "share": 0.2, "nitrogen": 0}, "what": "one periodic stack of partly crystallised Dy₀.₈Zr₀.₂O₁.₆ and GaN(0001), with two interfaces", "formula": "Dy32Ga120Zr8H18N120O73", "method": "Quenched from the melt with the learned potential PET-MAD, and partly relaxed in r²SCAN (our DFT code) with the channel's inner planes held. The barriers use this stack's line-up, HSE06 edges for the channel, and dielectric-dependent PBE0 edges for the vibrating glass. The channel is two mirrored halves, whose backs are capped with hydrogen and face each other across a gap.", "check_against_measurements": {"summary": "Barriers for holes were compared with 18 photoemission values from three groups, mostly of simple oxides on GaN. A change of insulator within one group's values was 0.63 eV off, against 1.03 eV for predicting no change, but among the metal oxides alone it was hardly better than predicting no change. Barriers for electrons failed the same check (1.6 eV off, no better than no change), and oxynitrides, the interface's own dipole and the other properties are unchecked.", "properties": {"barrier for holes": {"bar": "missed, with an error in a change of 0.63 eV, where 0.5 was allowed and predicting no change gives 1.03", "least_change_taken_as_resolved": "0.65 eV"}}, "failed": {"barrier for electrons": "an error in a change of 1.63 eV, against a bar of 0.50 and 1.60 for predicting no change"}}, "known_limit": "Against 12 measured cases on GaN and SiC, ten of this method's conduction edges were within about 0.8 eV, as often high as low. MgO's was about 3 eV too low, and that of an oxide of Al and Ti 1.5 eV too high. So a change in the barrier for electrons between insulators was no better than predicting none. Where our DFT code holds a lanthanide's 4f shell in the core, it uses pslibrary's PAW files with an added f projector. That projector was set by agreement with VASP, so a repeat in VASP isn't wholly independent.", "caveats": ["The learned potential treated Dy as Y. DFT has Dy with its 4f shell in the core, so the edges leave out any 4f levels.", "By our own rule, a cell is partly crystallised if its cations' strongest Bragg peak is over half a perfect crystal's. Glassy ones have 0.15 to 0.4 of it, and some lie between.", "The hybrid's gaps of these glasses can miss those of real films by about 2 eV either way. Silica's is 9.9 eV against a measured 8.9 (Afanas'ev and Stesmans, 2000), and MgO's barriers on GaN are 2.3 eV for holes and 0.1 for electrons, against a measured 1.2 and 2.8 (Supardan and colleagues, 2019)."], "quench_ps": 13.8, "partly_crystallised": true, "strongest_bragg_peak_of_the_cations": 0.584, "barriers_ev": {"electrons": 1.577, "holes": 1.131}, "r2scan_gap_at_one_k_point_ev": 2.393, "largest_force_left_ev_angstrom": 0.175, "structure_from_learned_potential": {"lattice_angstrom": [[9.567, 5.524, 0.0], [-9.567, 5.524, 0.0], [0.0, 0.0, 45.397]], "sites_fractional": [["Ga", 0.0023, 0.4968, 0.6185], ["Ga", 0.1647, 0.8311, 0.6154], ["Ga", 0.9963, 0.9999, 0.6185], ["Ga", 0.1673, 0.3342, 0.6197], ["Ga", 0.3315, 0.6672, 0.6209], ["Ga", 0.3391, 0.1719, 0.6203], ["Ga", 0.5046, 0.5051, 0.6182], ["Ga", 0.6632, 0.8366, 0.6191], ["Ga", 0.5032, 0.0077, 0.6194], ["Ga", 0.6736, 0.3446, 0.6191], ["Ga", 0.8373, 0.671, 0.6083], ["Ga", 0.8352, 0.1654, 0.6201], ["N", 0.1672, 0.6645, 0.6038], ["N", 0.3338, 0.0026, 0.6046], ["N", 0.168, 0.1662, 0.6058], ["N", 0.3353, 0.5028, 0.605], ["N", 0.4966, 0.8356, 0.6051], ["N", 0.5028, 0.337, 0.6045], ["N", 0.6697, 0.6729, 0.6034], ["N", 0.8313, 0.9991, 0.6039], ["N", 0.672, 0.1744, 0.6055], ["N", 0.8397, 0.5044, 0.6029], ["N", 0.0016, 0.8394, 0.6017], ["N", 0.0002, 0.3302, 0.6041], ["Ga", 0.1673, 0.6656, 0.561], ["Ga", 0.3345, 0.0015, 0.5613], ["Ga", 0.1674, 0.1671, 0.5619], ["Ga", 0.3328, 0.5004, 0.5617], ["Ga", 0.4987, 0.8334, 0.5618], ["Ga", 0.5, 0.3334, 0.5614], ["Ga", 0.6647, 0.6676, 0.5598], ["Ga", 0.8331, 0.0001, 0.5612], ["Ga", 0.6678, 0.1673, 0.5619], ["Ga", 0.8341, 0.4978, 0.5597], ["Ga", 0.0022, 0.8364, 0.559], ["Ga", 0.9999, 0.3321, 0.5614], ["N", 0.0, 0.5, 0.5467], ["N", 0.1667, 0.8333, 0.5467], ["N", 0.0, 0.0, 0.5467], ["N", 0.1667, 0.3333, 0.5467], ["N", 0.3333, 0.6667, 0.5467], ["N", 0.3333, 0.1667, 0.5467], ["N", 0.5, 0.5, 0.5467], ["N", 0.6667, 0.8333, 0.5467], ["N", 0.5, 0.0, 0.5467], ["N", 0.6667, 0.3333, 0.5467], ["N", 0.8333, 0.6667, 0.5467], ["N", 0.8333, 0.1667, 0.5467], ["Ga", 0.0, 0.5, 0.5036], ["Ga", 0.1667, 0.8333, 0.5036], ["Ga", 0.0, 0.0, 0.5036], ["Ga", 0.1667, 0.3333, 0.5036], ["Ga", 0.3333, 0.6667, 0.5036], ["Ga", 0.3333, 0.1667, 0.5036], ["Ga", 0.5, 0.5, 0.5036], ["Ga", 0.6667, 0.8333, 0.5036], ["Ga", 0.5, 0.0, 0.5036], ["Ga", 0.6667, 0.3333, 0.5036], ["Ga", 0.8333, 0.6667, 0.5036], ["Ga", 0.8333, 0.1667, 0.5036], ["N", 0.1667, 0.6667, 0.4895], ["N", 0.3333, 1.0, 0.4895], ["N", 0.1667, 0.1667, 0.4895], ["N", 0.3333, 0.5, 0.4895], ["N", 0.5, 0.8333, 0.4895], ["N", 0.5, 0.3333, 0.4895], ["N", 0.6667, 0.6667, 0.4895], ["N", 0.8333, 1.0, 0.4895], ["N", 0.6667, 0.1667, 0.4895], ["N", 0.8333, 0.5, 0.4895], ["N", 0.0, 0.8333, 0.4895], ["N", 1.0, 0.3333, 0.4895], ["Ga", 0.1667, 0.6667, 0.4464], ["Ga", 0.3333, 1.0, 0.4464], ["Ga", 0.1667, 0.1667, 0.4464], ["Ga", 0.3333, 0.5, 0.4464], ["Ga", 0.5, 0.8333, 0.4464], ["Ga", 0.5, 0.3333, 0.4464], ["Ga", 0.6667, 0.6667, 0.4464], ["Ga", 0.8333, 1.0, 0.4464], ["Ga", 0.6667, 0.1667, 0.4464], ["Ga", 0.8333, 0.5, 0.4464], ["Ga", 0.0, 0.8333, 0.4464], ["Ga", 1.0, 0.3333, 0.4464], ["N", 0.0, 0.5, 0.4323], ["N", 0.1667, 0.8333, 0.4323], ["N", 0.0, 0.0, 0.4323], ["N", 0.1667, 0.3333, 0.4323], ["N", 0.3333, 0.6667, 0.4323], ["N", 0.3333, 0.1667, 0.4323], ["N", 0.5, 0.5, 0.4323], ["N", 0.6667, 0.8333, 0.4323], ["N", 0.5, 0.0, 0.4323], ["N", 0.6667, 0.3333, 0.4323], ["N", 0.8333, 0.6667, 0.4323], ["N", 0.8333, 0.1667, 0.4323], ["Ga", 0.0, 0.5, 0.3892], ["Ga", 0.1667, 0.8333, 0.3892], ["Ga", 0.0, 0.0, 0.3892], ["Ga", 0.1667, 0.3333, 0.3892], ["Ga", 0.3333, 0.6667, 0.3892], ["Ga", 0.3333, 0.1667, 0.3892], ["Ga", 0.5, 0.5, 0.3892], ["Ga", 0.6667, 0.8333, 0.3892], ["Ga", 0.5, 0.0, 0.3892], ["Ga", 0.6667, 0.3333, 0.3892], ["Ga", 0.8333, 0.6667, 0.3892], ["Ga", 0.8333, 0.1667, 0.3892], ["N", 0.1667, 0.6667, 0.3751], ["N", 0.3333, 1.0, 0.3751], ["N", 0.1667, 0.1667, 0.3751], ["N", 0.3333, 0.5, 0.3751], ["N", 0.5, 0.8333, 0.3751], ["N", 0.5, 0.3333, 0.3751], ["N", 0.6667, 0.6667, 0.3751], ["N", 0.8333, 1.0, 0.3751], ["N", 0.6667, 0.1667, 0.3751], ["N", 0.8333, 0.5, 0.3751], ["N", 0.0, 0.8333, 0.3751], ["N", 1.0, 0.3333, 0.3751], ["H", 0.3333, 1.0, 0.3526], ["H", 0.1667, 0.1667, 0.3526], ["H", 0.3333, 0.5, 0.3526], ["H", 0.5, 0.8333, 0.3526], ["H", 0.6667, 0.6667, 0.3526], ["H", 0.6667, 0.1667, 0.3526], ["H", 0.8333, 0.5, 0.3526], ["H", 0.0, 0.8333, 0.3526], ["H", 1.0, 0.3333, 0.3526], ["Ga", 0.0014, 0.4976, 0.0004], ["Ga", 0.1683, 0.8327, 0.0004], ["Ga", 0.0046, 0.0016, 0.0002], ["Ga", 0.1678, 0.331, 0.9984], ["Ga", 0.3343, 0.6699, 0.9988], ["Ga", 0.3385, 0.1682, 0.9999], ["Ga", 0.5031, 0.5025, 0.0005], ["Ga", 0.6597, 0.831, 0.9994], ["Ga", 0.5019, 0.0039, 0.999], ["Ga", 0.6715, 0.3439, 0.0021], ["Ga", 0.8387, 0.6712, 0.0039], ["Ga", 0.8308, 0.1658, 0.9989], ["N", 0.1677, 0.6653, 0.0142], ["N", 0.3344, 0.0001, 0.0138], ["N", 0.1701, 0.1683, 0.0138], ["N", 0.3333, 0.5009, 0.0124], ["N", 0.4972, 0.8353, 0.0142], ["N", 0.5009, 0.3364, 0.0148], ["N", 0.6673, 0.6692, 0.0147], ["N", 0.8328, 0.9986, 0.0127], ["N", 0.6685, 0.1722, 0.0137], ["N", 0.8404, 0.5041, 0.0158], ["N", 0.006, 0.8387, 0.0153], ["N", 0.0009, 0.3291, 0.0134], ["Ga", 0.167, 0.6664, 0.0571], ["Ga", 0.3337, 0.9999, 0.0569], ["Ga", 0.1674, 0.1673, 0.0569], ["Ga", 0.3329, 0.5002, 0.0564], ["Ga", 0.4995, 0.8336, 0.057], ["Ga", 0.4998, 0.3336, 0.0575], ["Ga", 0.6662, 0.6673, 0.0576], ["Ga", 0.8333, 0.9997, 0.0565], ["Ga", 0.667, 0.167, 0.0569], ["Ga", 0.8347, 0.5002, 0.0582], ["Ga", 0.0017, 0.8349, 0.0579], ["Ga", 0.0002, 0.3323, 0.0567], ["N", 0.0, 0.5, 0.0713], ["N", 0.1667, 0.8333, 0.0713], ["N", 0.0, 0.0, 0.0713], ["N", 0.1667, 0.3333, 0.0713], ["N", 0.3333, 0.6667, 0.0713], ["N", 0.3333, 0.1667, 0.0713], ["N", 0.5, 0.5, 0.0713], ["N", 0.6667, 0.8333, 0.0713], ["N", 0.5, 0.0, 0.0713], ["N", 0.6667, 0.3333, 0.0713], ["N", 0.8333, 0.6667, 0.0713], ["N", 0.8333, 0.1667, 0.0713], ["Ga", 0.0, 0.5, 0.1144], ["Ga", 0.1667, 0.8333, 0.1144], ["Ga", 0.0, 0.0, 0.1144], ["Ga", 0.1667, 0.3333, 0.1144], ["Ga", 0.3333, 0.6667, 0.1144], ["Ga", 0.3333, 0.1667, 0.1144], ["Ga", 0.5, 0.5, 0.1144], ["Ga", 0.6667, 0.8333, 0.1144], ["Ga", 0.5, 0.0, 0.1144], ["Ga", 0.6667, 0.3333, 0.1144], ["Ga", 0.8333, 0.6667, 0.1144], ["Ga", 0.8333, 0.1667, 0.1144], ["N", 0.1667, 0.6667, 0.1285], ["N", 0.3333, 1.0, 0.1285], ["N", 0.1667, 0.1667, 0.1285], ["N", 0.3333, 0.5, 0.1285], ["N", 0.5, 0.8333, 0.1285], ["N", 0.5, 0.3333, 0.1285], ["N", 0.6667, 0.6667, 0.1285], ["N", 0.8333, 1.0, 0.1285], ["N", 0.6667, 0.1667, 0.1285], ["N", 0.8333, 0.5, 0.1285], ["N", 0.0, 0.8333, 0.1285], ["N", 1.0, 0.3333, 0.1285], ["Ga", 0.1667, 0.6667, 0.1716], ["Ga", 0.3333, 1.0, 0.1716], ["Ga", 0.1667, 0.1667, 0.1716], ["Ga", 0.3333, 0.5, 0.1716], ["Ga", 0.5, 0.8333, 0.1716], ["Ga", 0.5, 0.3333, 0.1716], ["Ga", 0.6667, 0.6667, 0.1716], ["Ga", 0.8333, 1.0, 0.1716], ["Ga", 0.6667, 0.1667, 0.1716], ["Ga", 0.8333, 0.5, 0.1716], ["Ga", 0.0, 0.8333, 0.1716], ["Ga", 1.0, 0.3333, 0.1716], ["N", 0.0, 0.5, 0.1857], ["N", 0.1667, 0.8333, 0.1857], ["N", 0.0, 0.0, 0.1857], ["N", 0.1667, 0.3333, 0.1857], ["N", 0.3333, 0.6667, 0.1857], ["N", 0.3333, 0.1667, 0.1857], ["N", 0.5, 0.5, 0.1857], ["N", 0.6667, 0.8333, 0.1857], ["N", 0.5, 0.0, 0.1857], ["N", 0.6667, 0.3333, 0.1857], ["N", 0.8333, 0.6667, 0.1857], ["N", 0.8333, 0.1667, 0.1857], ["Ga", 0.0, 0.5, 0.2288], ["Ga", 0.1667, 0.8333, 0.2288], ["Ga", 0.0, 0.0, 0.2288], ["Ga", 0.1667, 0.3333, 0.2288], ["Ga", 0.3333, 0.6667, 0.2288], ["Ga", 0.3333, 0.1667, 0.2288], ["Ga", 0.5, 0.5, 0.2288], ["Ga", 0.6667, 0.8333, 0.2288], ["Ga", 0.5, 0.0, 0.2288], ["Ga", 0.6667, 0.3333, 0.2288], ["Ga", 0.8333, 0.6667, 0.2288], ["Ga", 0.8333, 0.1667, 0.2288], ["N", 0.1667, 0.6667, 0.2429], ["N", 0.3333, 1.0, 0.2429], ["N", 0.1667, 0.1667, 0.2429], ["N", 0.3333, 0.5, 0.2429], ["N", 0.5, 0.8333, 0.2429], ["N", 0.5, 0.3333, 0.2429], ["N", 0.6667, 0.6667, 0.2429], ["N", 0.8333, 1.0, 0.2429], ["N", 0.6667, 0.1667, 0.2429], ["N", 0.8333, 0.5, 0.2429], ["N", 0.0, 0.8333, 0.2429], ["N", 1.0, 0.3333, 0.2429], ["H", 0.3333, 1.0, 0.2654], ["H", 0.1667, 0.1667, 0.2654], ["H", 0.3333, 0.5, 0.2654], ["H", 0.5, 0.8333, 0.2654], ["H", 0.6667, 0.6667, 0.2654], ["H", 0.6667, 0.1667, 0.2654], ["H", 0.8333, 0.5, 0.2654], ["H", 0.0, 0.8333, 0.2654], ["H", 1.0, 0.3333, 0.2654], ["Zr", 0.2131, 0.1668, 0.9314], ["Zr", 0.9853, 0.0568, 0.863], ["O", 0.6919, 0.3968, 0.6581], ["O", 0.2552, 0.4208, 0.7794], ["Dy", 0.0027, 0.824, 0.9307], ["O", 0.3509, 0.1731, 0.6617], ["O", 0.5407, 0.4138, 0.7104], ["O", 0.1022, 0.9953, 0.724], ["Dy", 0.8165, 0.9689, 0.9363], ["Dy", 0.4549, 0.8595, 0.689], ["Dy", 0.3527, 0.5033, 0.9298], ["O", 0.3081, 0.1805, 0.7589], ["Zr", 0.2348, 0.5468, 0.7504], ["Dy", 0.616, 0.7735, 0.7474], ["Dy", 0.9419, 0.8003, 0.746], ["O", 0.1526, 0.8033, 0.96], ["O", 0.077, 0.5098, 0.7216], ["O", 0.0563, 0.5209, 0.8442], ["Zr", 0.8157, 0.9644, 0.6857], ["O", 0.2814, 0.8153, 0.8369], ["O", 0.7837, 0.2887, 0.7129], ["O", 0.6337, 0.8336, 0.9593], ["O", 0.0155, 0.4808, 0.9601], ["O", 0.4815, 0.7352, 0.8351], ["Dy", 0.3039, 0.9818, 0.7482], ["O", 0.6223, 0.9453, 0.773], ["O", 0.3509, 0.1776, 0.9597], ["O", 0.6571, 0.4299, 0.903], ["O", 0.172, 0.3421, 0.66], ["O", 0.5152, 0.0237, 0.959], ["O", 0.1745, 0.9974, 0.9082], ["O", 0.6072, 0.5691, 0.8461], ["Dy", 0.1119, 0.182, 0.7484], ["O", 0.9767, 0.9705, 0.6596], ["O", 0.5136, 0.0663, 0.8975], ["O", 0.8835, 0.6264, 0.7783], ["O", 0.9112, 0.122, 0.7197], ["O", 0.783, 0.7539, 0.912], ["O", 0.3291, 0.6715, 0.957], ["Dy", 0.8175, 0.0336, 0.8013], ["O", 0.2839, 0.7851, 0.9017], ["Zr", 0.4524, 0.8743, 0.8074], ["Dy", 0.9902, 0.3124, 0.9287], ["Dy", 0.7058, 0.1352, 0.8693], ["O", 0.771, 0.781, 0.7119], ["O", 0.2538, 0.4362, 0.8432], ["O", 0.5807, 0.597, 0.7764], ["Dy", 0.8819, 0.4574, 0.7506], ["O", 0.8453, 0.2209, 0.7748], ["O", 0.0166, 0.0037, 0.9586], ["Zr", 0.1472, 0.6483, 0.9342], ["Dy", 0.2711, 0.626, 0.8653], ["O", 0.9205, 0.1801, 0.8449], ["O", 0.4103, 0.6545, 0.7213], ["Dy", 0.5575, 0.2246, 0.6867], ["O", 0.3193, 0.6655, 0.6623], ["O", 0.0681, 0.5148, 0.7805], ["O", 0.5128, 0.0775, 0.7248], ["Dy", 0.4867, 0.8674, 0.926], ["Zr", 0.7107, 0.1195, 0.7391], ["Dy", 0.2979, 0.9663, 0.8742], ["Dy", 0.2541, 0.109, 0.8081], ["O", 0.6952, 0.957, 0.8967], ["O", 0.7008, 0.329, 0.8489], ["O", 0.2562, 0.8563, 0.7065], ["O", 0.0606, 0.1473, 0.7969], ["O", 0.9053, 0.6247, 0.7138], ["O", 0.8493, 0.1414, 0.6602], ["Dy", 0.5961, 0.2223, 0.8085], ["O", 0.8212, 0.1578, 0.9576], ["O", 0.4551, 0.3331, 0.809], ["O", 0.4572, 0.6692, 0.8987], ["O", 0.9931, 0.4754, 0.6583], ["O", 0.8205, 0.859, 0.776], ["O", 0.2046, 0.3684, 0.7213], ["Dy", 0.1702, 0.9911, 0.6797], ["O", 0.6848, 0.3914, 0.9624], ["O", 0.3457, 0.3217, 0.9044], ["O", 0.5348, 0.5451, 0.6575], ["O", 0.1365, 0.0322, 0.8497], ["Dy", 0.9936, 0.3159, 0.6895], ["O", 0.5212, 0.5224, 0.959], ["Dy", 0.0728, 0.361, 0.8139], ["O", 0.114, 0.8076, 0.6541], ["Dy", 0.507, 0.3506, 0.8654], ["O", 0.4143, 0.0289, 0.7915], ["O", 0.651, 0.9421, 0.7137], ["O", 0.1755, 0.3178, 0.9562], ["Dy", 0.6291, 0.2179, 0.9334], ["O", 0.0065, 0.1276, 0.9059], ["Dy", 0.5017, 0.3818, 0.7583], ["Dy", 0.3552, 0.4879, 0.6852], ["O", 0.5089, 0.0334, 0.6597], ["O", 0.6514, 0.8483, 0.6594], ["Dy", 0.079, 0.69, 0.8086], ["O", 0.3434, 0.7298, 0.7761], ["O", 0.9211, 0.6737, 0.84], ["O", 0.4149, 0.1422, 0.846], ["O", 0.8225, 0.8928, 0.8418], ["Dy", 0.8802, 0.5065, 0.8711], ["Dy", 0.4281, 0.5242, 0.8138], ["Dy", 0.0906, 0.6543, 0.6869], ["O", 0.6595, 0.3266, 0.766], ["Dy", 0.7784, 0.6924, 0.8109], ["O", 0.8495, 0.6837, 0.9638], ["Dy", 0.6447, 0.7543, 0.8727], ["Dy", 0.7106, 0.5742, 0.6864], ["O", 0.1639, 0.4985, 0.9082], ["Zr", 0.6931, 0.5551, 0.9376], ["O", 0.1299, 0.8845, 0.7808], ["O", 0.9831, 0.6364, 0.9108], ["O", 0.6319, 0.0449, 0.8259], ["O", 0.8188, 0.2959, 0.9029]]}, "structure_after_r2scan": {"lattice_angstrom": [[9.567, 5.524, 0.0], [-9.567, 5.524, 0.0], [0.0, 0.0, 45.397]], "sites_fractional": [["Ga", 0.9994, 0.4956, 0.6186], ["Ga", 0.1615, 0.8304, 0.6158], ["Ga", 0.9928, 0.9986, 0.6187], ["Ga", 0.1639, 0.3329, 0.6193], ["Ga", 0.3289, 0.6678, 0.6204], ["Ga", 0.3363, 0.1701, 0.6204], ["Ga", 0.5014, 0.5027, 0.6189], ["Ga", 0.6604, 0.8356, 0.6194], ["Ga", 0.5002, 0.006, 0.6192], ["Ga", 0.6711, 0.3438, 0.6188], ["Ga", 0.8357, 0.6703, 0.6089], ["Ga", 0.8316, 0.1639, 0.6201], ["N", 0.1641, 0.6641, 0.6038], ["N", 0.3309, 0.0011, 0.6045], ["N", 0.1654, 0.165, 0.6058], ["N", 0.3332, 0.5025, 0.6052], ["N", 0.4948, 0.835, 0.6048], ["N", 0.4998, 0.3357, 0.6045], ["N", 0.6668, 0.6709, 0.604], ["N", 0.8284, 0.9978, 0.6039], ["N", 0.6692, 0.1733, 0.6053], ["N", 0.8376, 0.5037, 0.6027], ["N", 0.9991, 0.839, 0.6017], ["N", 0.9971, 0.329, 0.604], ["Ga", 0.1668, 0.6656, 0.5611], ["Ga", 0.334, 0.0011, 0.5614], ["Ga", 0.167, 0.1668, 0.562], ["Ga", 0.3327, 0.5004, 0.5619], ["Ga", 0.4985, 0.8334, 0.5617], ["Ga", 0.4994, 0.3331, 0.5615], ["Ga", 0.6643, 0.6674, 0.5602], ["Ga", 0.8327, 0.0001, 0.5613], ["Ga", 0.6676, 0.1674, 0.5619], ["Ga", 0.8341, 0.4981, 0.5598], ["Ga", 0.0018, 0.8364, 0.5592], ["Ga", 0.9995, 0.3319, 0.5614], ["N", 0.0, 0.5, 0.5467], ["N", 0.1667, 0.8333, 0.5467], ["N", 0.0, 0.0, 0.5467], ["N", 0.1667, 0.3333, 0.5467], ["N", 0.3333, 0.6667, 0.5467], ["N", 0.3333, 0.1667, 0.5467], ["N", 0.5, 0.5, 0.5467], ["N", 0.6667, 0.8333, 0.5467], ["N", 0.5, 0.0, 0.5467], ["N", 0.6667, 0.3333, 0.5467], ["N", 0.8333, 0.6667, 0.5467], ["N", 0.8333, 0.1667, 0.5467], ["Ga", 0.0, 0.5, 0.5036], ["Ga", 0.1667, 0.8333, 0.5036], ["Ga", 0.0, 0.0, 0.5036], ["Ga", 0.1667, 0.3333, 0.5036], ["Ga", 0.3333, 0.6667, 0.5036], ["Ga", 0.3333, 0.1667, 0.5036], ["Ga", 0.5, 0.5, 0.5036], ["Ga", 0.6667, 0.8333, 0.5036], ["Ga", 0.5, 0.0, 0.5036], ["Ga", 0.6667, 0.3333, 0.5036], ["Ga", 0.8333, 0.6667, 0.5036], ["Ga", 0.8333, 0.1667, 0.5036], ["N", 0.1667, 0.6667, 0.4895], ["N", 0.3333, 1.0, 0.4895], ["N", 0.1667, 0.1667, 0.4895], ["N", 0.3333, 0.5, 0.4895], ["N", 0.5, 0.8333, 0.4895], ["N", 0.5, 0.3333, 0.4895], ["N", 0.6667, 0.6667, 0.4895], ["N", 0.8333, 1.0, 0.4895], ["N", 0.6667, 0.1667, 0.4895], ["N", 0.8333, 0.5, 0.4895], ["N", 0.0, 0.8333, 0.4895], ["N", 1.0, 0.3333, 0.4895], ["Ga", 0.1667, 0.6667, 0.4464], ["Ga", 0.3333, 1.0, 0.4464], ["Ga", 0.1667, 0.1667, 0.4464], ["Ga", 0.3333, 0.5, 0.4464], ["Ga", 0.5, 0.8333, 0.4464], ["Ga", 0.5, 0.3333, 0.4464], ["Ga", 0.6667, 0.6667, 0.4464], ["Ga", 0.8333, 1.0, 0.4464], ["Ga", 0.6667, 0.1667, 0.4464], ["Ga", 0.8333, 0.5, 0.4464], ["Ga", 0.0, 0.8333, 0.4464], ["Ga", 1.0, 0.3333, 0.4464], ["N", 0.0, 0.5, 0.4323], ["N", 0.1667, 0.8333, 0.4323], ["N", 0.0, 0.0, 0.4323], ["N", 0.1667, 0.3333, 0.4323], ["N", 0.3333, 0.6667, 0.4323], ["N", 0.3333, 0.1667, 0.4323], ["N", 0.5, 0.5, 0.4323], ["N", 0.6667, 0.8333, 0.4323], ["N", 0.5, 0.0, 0.4323], ["N", 0.6667, 0.3333, 0.4323], ["N", 0.8333, 0.6667, 0.4323], ["N", 0.8333, 0.1667, 0.4323], ["Ga", 0.0, 0.5, 0.3892], ["Ga", 0.1667, 0.8333, 0.3892], ["Ga", 0.0, 0.0, 0.3892], ["Ga", 0.1667, 0.3333, 0.3892], ["Ga", 0.3333, 0.6667, 0.3892], ["Ga", 0.3333, 0.1667, 0.3892], ["Ga", 0.5, 0.5, 0.3892], ["Ga", 0.6667, 0.8333, 0.3892], ["Ga", 0.5, 0.0, 0.3892], ["Ga", 0.6667, 0.3333, 0.3892], ["Ga", 0.8333, 0.6667, 0.3892], ["Ga", 0.8333, 0.1667, 0.3892], ["N", 0.1667, 0.6667, 0.3751], ["N", 0.3333, 1.0, 0.3751], ["N", 0.1667, 0.1667, 0.3751], ["N", 0.3333, 0.5, 0.3751], ["N", 0.5, 0.8333, 0.3751], ["N", 0.5, 0.3333, 0.3751], ["N", 0.6667, 0.6667, 0.3751], ["N", 0.8333, 1.0, 0.3751], ["N", 0.6667, 0.1667, 0.3751], ["N", 0.8333, 0.5, 0.3751], ["N", 0.0, 0.8333, 0.3751], ["N", 1.0, 0.3333, 0.3751], ["H", 0.3333, 1.0, 0.3526], ["H", 0.1667, 0.1667, 0.3526], ["H", 0.3333, 0.5, 0.3526], ["H", 0.5, 0.8333, 0.3526], ["H", 0.6667, 0.6667, 0.3526], ["H", 0.6667, 0.1667, 0.3526], ["H", 0.8333, 0.5, 0.3526], ["H", 0.0, 0.8333, 0.3526], ["H", 1.0, 0.3333, 0.3526], ["Ga", 0.0004, 0.4953, 0.0004], ["Ga", 0.167, 0.83, 0.9999], ["Ga", 0.002, 0.9986, 0.9997], ["Ga", 0.1657, 0.329, 0.9979], ["Ga", 0.3337, 0.6681, 0.9987], ["Ga", 0.334, 0.1657, 0.0004], ["Ga", 0.504, 0.5006, 0.0001], ["Ga", 0.6596, 0.8304, 0.9991], ["Ga", 0.5011, 0.0027, 0.999], ["Ga", 0.6715, 0.3386, 0.0001], ["Ga", 0.8381, 0.6693, 0.0034], ["Ga", 0.8326, 0.162, 0.999], ["N", 0.167, 0.6634, 0.0142], ["N", 0.3328, 0.9985, 0.0138], ["N", 0.167, 0.1661, 0.0137], ["N", 0.3337, 0.4988, 0.0121], ["N", 0.4966, 0.8342, 0.014], ["N", 0.5013, 0.3334, 0.0142], ["N", 0.667, 0.6678, 0.0145], ["N", 0.8323, 0.9948, 0.0134], ["N", 0.6693, 0.1692, 0.0133], ["N", 0.8375, 0.5004, 0.015], ["N", 0.0054, 0.8366, 0.015], ["N", 0.0008, 0.328, 0.0137], ["Ga", 0.1669, 0.6663, 0.057], ["Ga", 0.3334, 0.9996, 0.0568], ["Ga", 0.1666, 0.1668, 0.0568], ["Ga", 0.3329, 0.4998, 0.0562], ["Ga", 0.4993, 0.8335, 0.0568], ["Ga", 0.5003, 0.3335, 0.0571], ["Ga", 0.6662, 0.6673, 0.0573], ["Ga", 0.8332, 0.9991, 0.0566], ["Ga", 0.6672, 0.1669, 0.0566], ["Ga", 0.834, 0.4995, 0.0576], ["Ga", 0.0016, 0.8348, 0.0576], ["Ga", 0.0002, 0.3322, 0.0567], ["N", 0.0, 0.5, 0.0713], ["N", 0.1667, 0.8333, 0.0713], ["N", 0.0, 0.0, 0.0713], ["N", 0.1667, 0.3333, 0.0713], ["N", 0.3333, 0.6667, 0.0713], ["N", 0.3333, 0.1667, 0.0713], ["N", 0.5, 0.5, 0.0713], ["N", 0.6667, 0.8333, 0.0713], ["N", 0.5, 0.0, 0.0713], ["N", 0.6667, 0.3333, 0.0713], ["N", 0.8333, 0.6667, 0.0713], ["N", 0.8333, 0.1667, 0.0713], ["Ga", 0.0, 0.5, 0.1144], ["Ga", 0.1667, 0.8333, 0.1144], ["Ga", 0.0, 0.0, 0.1144], ["Ga", 0.1667, 0.3333, 0.1144], ["Ga", 0.3333, 0.6667, 0.1144], ["Ga", 0.3333, 0.1667, 0.1144], ["Ga", 0.5, 0.5, 0.1144], ["Ga", 0.6667, 0.8333, 0.1144], ["Ga", 0.5, 0.0, 0.1144], ["Ga", 0.6667, 0.3333, 0.1144], ["Ga", 0.8333, 0.6667, 0.1144], ["Ga", 0.8333, 0.1667, 0.1144], ["N", 0.1667, 0.6667, 0.1285], ["N", 0.3333, 1.0, 0.1285], ["N", 0.1667, 0.1667, 0.1285], ["N", 0.3333, 0.5, 0.1285], ["N", 0.5, 0.8333, 0.1285], ["N", 0.5, 0.3333, 0.1285], ["N", 0.6667, 0.6667, 0.1285], ["N", 0.8333, 1.0, 0.1285], ["N", 0.6667, 0.1667, 0.1285], ["N", 0.8333, 0.5, 0.1285], ["N", 0.0, 0.8333, 0.1285], ["N", 1.0, 0.3333, 0.1285], ["Ga", 0.1667, 0.6667, 0.1716], ["Ga", 0.3333, 1.0, 0.1716], ["Ga", 0.1667, 0.1667, 0.1716], ["Ga", 0.3333, 0.5, 0.1716], ["Ga", 0.5, 0.8333, 0.1716], ["Ga", 0.5, 0.3333, 0.1716], ["Ga", 0.6667, 0.6667, 0.1716], ["Ga", 0.8333, 1.0, 0.1716], ["Ga", 0.6667, 0.1667, 0.1716], ["Ga", 0.8333, 0.5, 0.1716], ["Ga", 0.0, 0.8333, 0.1716], ["Ga", 1.0, 0.3333, 0.1716], ["N", 0.0, 0.5, 0.1857], ["N", 0.1667, 0.8333, 0.1857], ["N", 0.0, 0.0, 0.1857], ["N", 0.1667, 0.3333, 0.1857], ["N", 0.3333, 0.6667, 0.1857], ["N", 0.3333, 0.1667, 0.1857], ["N", 0.5, 0.5, 0.1857], ["N", 0.6667, 0.8333, 0.1857], ["N", 0.5, 0.0, 0.1857], ["N", 0.6667, 0.3333, 0.1857], ["N", 0.8333, 0.6667, 0.1857], ["N", 0.8333, 0.1667, 0.1857], ["Ga", 0.0, 0.5, 0.2288], ["Ga", 0.1667, 0.8333, 0.2288], ["Ga", 0.0, 0.0, 0.2288], ["Ga", 0.1667, 0.3333, 0.2288], ["Ga", 0.3333, 0.6667, 0.2288], ["Ga", 0.3333, 0.1667, 0.2288], ["Ga", 0.5, 0.5, 0.2288], ["Ga", 0.6667, 0.8333, 0.2288], ["Ga", 0.5, 0.0, 0.2288], ["Ga", 0.6667, 0.3333, 0.2288], ["Ga", 0.8333, 0.6667, 0.2288], ["Ga", 0.8333, 0.1667, 0.2288], ["N", 0.1667, 0.6667, 0.2429], ["N", 0.3333, 1.0, 0.2429], ["N", 0.1667, 0.1667, 0.2429], ["N", 0.3333, 0.5, 0.2429], ["N", 0.5, 0.8333, 0.2429], ["N", 0.5, 0.3333, 0.2429], ["N", 0.6667, 0.6667, 0.2429], ["N", 0.8333, 1.0, 0.2429], ["N", 0.6667, 0.1667, 0.2429], ["N", 0.8333, 0.5, 0.2429], ["N", 0.0, 0.8333, 0.2429], ["N", 1.0, 0.3333, 0.2429], ["H", 0.3333, 1.0, 0.2654], ["H", 0.1667, 0.1667, 0.2654], ["H", 0.3333, 0.5, 0.2654], ["H", 0.5, 0.8333, 0.2654], ["H", 0.6667, 0.6667, 0.2654], ["H", 0.6667, 0.1667, 0.2654], ["H", 0.8333, 0.5, 0.2654], ["H", 0.0, 0.8333, 0.2654], ["H", 1.0, 0.3333, 0.2654], ["Zr", 0.1898, 0.1589, 0.9295], ["Zr", 0.991, 0.0588, 0.8557], ["O", 0.6897, 0.3967, 0.6576], ["O", 0.2238, 0.3885, 0.7792], ["Dy", 0.0021, 0.819, 0.9297], ["O", 0.3474, 0.1677, 0.6616], ["O", 0.5547, 0.4015, 0.712], ["O", 0.0955, 0.9925, 0.7248], ["Dy", 0.8127, 0.9599, 0.9345], ["Dy", 0.4495, 0.8606, 0.6901], ["Dy", 0.3517, 0.498, 0.9306], ["O", 0.2988, 0.1772, 0.7597], ["Zr", 0.2285, 0.5307, 0.7506], ["Dy", 0.599, 0.766, 0.7488], ["Dy", 0.9307, 0.7964, 0.7464], ["O", 0.1497, 0.7971, 0.9598], ["O", 0.0745, 0.5048, 0.7211], ["O", 0.048, 0.5153, 0.844], ["Zr", 0.8082, 0.9584, 0.6864], ["O", 0.2715, 0.799, 0.8359], ["O", 0.7812, 0.2846, 0.7126], ["O", 0.631, 0.8335, 0.9593], ["O", 0.0119, 0.4762, 0.9603], ["O", 0.4757, 0.7274, 0.837], ["Dy", 0.2928, 0.9826, 0.7476], ["O", 0.6133, 0.948, 0.7732], ["O", 0.3363, 0.1729, 0.9598], ["O", 0.645, 0.4289, 0.901], ["O", 0.1644, 0.3408, 0.6595], ["O", 0.5019, 0.0229, 0.9589], ["O", 0.1901, 0.9967, 0.911], ["O", 0.5932, 0.5635, 0.8435], ["Dy", 0.1007, 0.1814, 0.7497], ["O", 0.9712, 0.9687, 0.6597], ["O", 0.4974, 0.0565, 0.8977], ["O", 0.8718, 0.6177, 0.7777], ["O", 0.9124, 0.1178, 0.718], ["O", 0.7792, 0.7463, 0.9121], ["O", 0.3275, 0.6666, 0.9571], ["Dy", 0.8012, 0.0257, 0.803], ["O", 0.2786, 0.7755, 0.9015], ["Zr", 0.4448, 0.8572, 0.8082], ["Dy", 0.9756, 0.3079, 0.9288], ["Dy", 0.6974, 0.1308, 0.8718], ["O", 0.7603, 0.7744, 0.7121], ["O", 0.2469, 0.4283, 0.8423], ["O", 0.5761, 0.58, 0.7742], ["Dy", 0.8834, 0.4594, 0.7496], ["O", 0.8739, 0.2092, 0.7729], ["O", 0.0129, 0.9966, 0.9579], ["Zr", 0.1449, 0.6416, 0.9339], ["Dy", 0.2652, 0.615, 0.8658], ["O", 0.896, 0.1754, 0.8436], ["O", 0.3981, 0.6538, 0.7205], ["Dy", 0.5585, 0.221, 0.6864], ["O", 0.3141, 0.6675, 0.6618], ["O", 0.0719, 0.5228, 0.7799], ["O", 0.5064, 0.0746, 0.7246], ["Dy", 0.4843, 0.8658, 0.926], ["Zr", 0.7072, 0.1199, 0.7403], ["Dy", 0.2869, 0.9514, 0.8734], ["Dy", 0.2433, 0.0908, 0.8093], ["O", 0.6803, 0.9464, 0.8973], ["O", 0.6837, 0.3186, 0.849], ["O", 0.2503, 0.8559, 0.7064], ["O", 0.0543, 0.1271, 0.8099], ["O", 0.9037, 0.6227, 0.7141], ["O", 0.8399, 0.1371, 0.6601], ["Dy", 0.578, 0.2007, 0.8103], ["O", 0.8391, 0.1437, 0.9589], ["O", 0.4512, 0.3233, 0.8085], ["O", 0.4524, 0.6604, 0.8988], ["O", 0.9897, 0.4744, 0.6583], ["O", 0.8078, 0.8546, 0.7761], ["O", 0.2008, 0.362, 0.7211], ["Dy", 0.1641, 0.99, 0.6802], ["O", 0.6747, 0.3701, 0.9597], ["O", 0.3464, 0.3092, 0.9054], ["O", 0.5242, 0.5342, 0.6586], ["O", 0.123, 0.9901, 0.8505], ["Dy", 0.9859, 0.3101, 0.6892], ["O", 0.525, 0.5161, 0.9586], ["Dy", 0.0577, 0.354, 0.8152], ["O", 0.1071, 0.8061, 0.6542], ["Dy", 0.4985, 0.3492, 0.8626], ["O", 0.3971, 0.0055, 0.7911], ["O", 0.6464, 0.9415, 0.7148], ["O", 0.171, 0.3138, 0.956], ["Dy", 0.5149, 0.1954, 0.9337], ["O", 0.0067, 0.1172, 0.9022], ["Dy", 0.5084, 0.3649, 0.7594], ["Dy", 0.3436, 0.495, 0.6838], ["O", 0.5057, 0.0287, 0.6592], ["O", 0.6444, 0.8425, 0.6596], ["Dy", 0.0637, 0.6829, 0.8102], ["O", 0.3805, 0.6864, 0.7797], ["O", 0.903, 0.6602, 0.8396], ["O", 0.4019, 0.1318, 0.8455], ["O", 0.816, 0.8879, 0.8414], ["Dy", 0.8679, 0.4926, 0.8717], ["Dy", 0.4157, 0.5224, 0.8108], ["Dy", 0.0868, 0.6527, 0.6871], ["O", 0.6656, 0.2969, 0.7669], ["Dy", 0.7653, 0.6837, 0.8104], ["O", 0.8507, 0.6788, 0.9635], ["Dy", 0.6406, 0.7461, 0.8732], ["Dy", 0.7048, 0.5681, 0.6872], ["O", 0.1631, 0.4909, 0.9089], ["Zr", 0.6968, 0.5476, 0.9369], ["O", 0.1178, 0.877, 0.7804], ["O", 0.9771, 0.6276, 0.911], ["O", 0.6146, 0.0279, 0.8275], ["O", 0.8316, 0.3053, 0.8984]]}, "definitions": "The barrier for holes is the channel's valence edge less the insulator's, and that for electrons is the insulator's conduction edge less the channel's. By our own rule, the glass's valence edge passes over one filled level for every 20 anions, which in oxides usually puts it 0.2 to 0.7 eV under the highest, and with nitrogen can put it further. Its conduction edge passes over up to as many empty levels that are spread over fewer than ten atoms.", "run_times": ["r²SCAN and HSE06 on the channel's crystal in our DFT code (4 atoms): 11 s on 16 vCPUs (Intel Xeon).", "melt, quench and vibrations of the glass with PET-MAD, 6 runs (104 atoms): 1,072 to 2,290 s each on 4 vCPUs (AMD EPYC, Intel Xeon).", "r²SCAN relaxation of the glass in our DFT code, 6 runs (104 atoms): 164 to 837 s each on 16 vCPUs (Intel Xeon).", "levels of the glass in our DFT code, once with HSE06 and twice with dielectric-dependent PBE0, 6 runs (104 atoms): 377 to 529 s each on 16 vCPUs (Intel Xeon).", "melt and quench of the insulator on the channel with PET-MAD, 10 runs (281 atoms): 565 to 1,528 s each on 16 vCPUs (AMD EPYC, Intel Xeon).", "r²SCAN relaxation of the stack in our DFT code, 10 runs (371 atoms): 270 to 709 s each on 16 vCPUs (AMD EPYC, Intel Xeon)."]}